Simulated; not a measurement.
{"material": "amorphous SiO₂/largely crystalline HfO₂ with an oxide layer of 75% W and 25% Sr", "family": "dipole layers between amorphous silica and largely crystalline hafnia", "design": {"dopant": "W", "codopant": "Sr", "share": 25}, "added_cations_1e14_per_cm2": {"Sr": 1.81, "W": 5.44}, "method": "Learned potentials made this structure. NEP89 quenched the two films, and PET-MAD relaxed them, and then, with every mass set to 25 u, melted the middle of the stack at 5000 K, held it at 3200 K for 4.5 ps, cooled it to 1400 K in 9 ps and then to 100 K, and relaxed it. r²SCAN at 500 eV (PAW, Γ point, dipole correction) then relaxed it for up to 12 steps, towards 0.12 eV/Å. Atoms tagged 0 stayed where the potentials put them, and those tagged 2 moved as one body. The undoped stacks' and crystalline oxides' values were calculated beforehand in the DFT code, with the same PAW files. A threshold shift is the vacuum step of a blank, which is the same stack with a layer of HfO₂, less this stack's.", "check_against_measurements": "This method missed its check: for six elements, differences between mean shifts were 0.32 V off, where 0.25 was allowed and predicting no change gives 0.44. That supports a large change's direction, and not its size. The other quantities are unchecked. Measured with Sr alone, in other stacks: the most negative of five caps of unknown dose (Kirsch et al., Applied Physics Letters, 2008), whose shifts were 0.25 to 0.6 V in size (Sivasubramani et al., VLSI Symposium 2007). No measured shift was compared for W.", "limits": "There is no silicon channel, gate metal or fixed charge, and the layer was put at the interface by hand. The potentials have no explicit long-range electrostatics. PET-MAD's energies favour large dipoles more than r²SCAN's do, so it probably exaggerates differences between layers. The slab's free faces can set its gap. The melt's height is fixed by an assumed volume for each oxide, which the added thickness mostly repeats.", "note": "This is one small glass. Its step scatters from glass to glass by 0.6 to 1.2 V, depending on the layer, so only the mean of many is a prediction. A state's shares are as the DFT code divides it among the atoms, and another division would give other shares.", "zero_of_the_shifts": "The blank only adds HfO₂ to HfO₂, which should shift nothing, yet its vacuum step lies 0.26 ± 0.05 V from that of the stack with no layer, for an unknown cause. So the zero of these shifts is unsure by about that much, and those from the blank were mostly more negative than the measured ones.", "threshold_shift_of_all_cells_V": {"mean": -0.501, "standard_error": 0.077, "cells": 128, "mean_from_the_stack_with_no_layer": -0.236}, "r2SCAN": {"vacuum_step_hafnia_less_silica_eV": -1.147, "slab_gap_eV": 2.71, "highest_filled_state_shares": {"O": 0.95, "Si": 0.0, "Hf": 0.05, "W": 0.0, "Sr": 0.0}, "lowest_empty_state_shares": {"O": 0.39, "Si": 0.02, "Hf": 0.0, "W": 0.58, "Sr": 0.0}, "threshold_shift_V": -0.27, "largest_force_left_eV_per_angstrom": 0.094, "dopants": {"Sr": {"effective_coordination_number": 6.29, "oxygen_bond_angstrom": 2.586, "share_of_its_oxygens_on_Si": 0.29, "share_of_its_oxygens_on_Hf": 0.43}, "W": {"effective_coordination_number": 4.67, "oxygen_bond_angstrom": 1.844, "share_of_its_oxygens_on_Si": 0.23, "share_of_its_oxygens_on_Hf": 0.42}}, "Si_O_Si_bridges": 44, "oxygens_on_one_Si": 8, "O_O_bonds": 0}, "structure_from_the_learned_potentials": {"cell_angstrom": [10.5, 10.5, 30.0], "elements": "O O O O O O Si O O O O O Si Si O O Si O O Si O O Si Si O O O Si O Si Si O O O O O Si O O O Si O O Si Si Si O Si Si Si Si Si O O Si Si O O O O O Si O O Si O O O O O O O Hf O Hf Hf O Hf Hf Hf O Hf O O O O O O O Hf Hf O Hf Hf O O O O Hf O O O Hf O O O O Hf O O O O O Hf O O O Hf Hf Hf O Hf O O O Hf Hf O O O O O O O O O O Hf Hf O O O Hf O W O O O O O O O W O O Sr O O O O Sr W O O W W O W O O O O", "tags": "1101110100001111010000111111010101100110101000101111100111111001100000012111212122221221212121112122112121121112211121111222212211221222212111221111111111111111111111111111", "positions_angstrom": [[6.535, 2.979, 11.467], [4.312, 0.434, 15.024], [5.738, 10.232, 6.137], [2.841, 5.664, 12.573], [4.03, 3.53, 11.989], [4.707, 1.694, 10.101], [6.43, 6.566, 7.366], [3.711, 5.091, 9.982], [1.25, 0.537, 7.25], [0.655, 1.933, 5.13], [3.642, 8.702, 6.576], [6.142, 5.999, 8.887], [8.284, 0.732, 13.236], [4.79, 6.269, 9.753], [10.063, 1.318, 8.924], [0.426, 0.507, 15.145], [0.728, 7.141, 7.767], [2.219, 1.777, 9.316], [9.621, 7.134, 5.22], [8.644, 1.46, 8.105], [10.139, 5.967, 7.524], [3.02, 0.403, 5.458], [5.023, 2.355, 11.54], [3.453, 0.846, 13.707], [6.991, 8.574, 11.964], [9.253, 3.548, 11.134], [9.574, 8.194, 11.34], [2.979, 4.635, 11.39], [0.461, 9.756, 5.025], [5.627, 7.764, 12.308], [0.999, 1.764, 8.287], [5.399, 6.626, 11.204], [2.16, 6.698, 7.114], [0.789, 7.318, 9.383], [8.202, 1.115, 11.658], [4.944, 6.432, 6.651], [1.363, 0.512, 5.634], [7.812, 2.328, 9.234], [1.69, 8.145, 11.634], [7.773, 0.113, 7.879], [3.521, 0.807, 9.464], [8.379, 9.39, 5.708], [6.946, 0.835, 14.163], [7.14, 9.61, 6.765], [4.124, 10.233, 6.515], [3.674, 7.267, 7.286], [8.87, 9.734, 13.358], [10.28, 2.947, 6.115], [0.431, 7.362, 10.963], [8.511, 8.378, 12.535], [2.873, 9.231, 11.787], [7.989, 2.525, 10.841], [0.024, 5.891, 11.534], [0.056, 8.493, 7.171], [9.87, 8.713, 5.718], [7.264, 6.78, 14.667], [0.36, 3.741, 13.193], [2.319, 2.021, 14.05], [4.622, 1.213, 12.625], [7.225, 7.285, 18.848], [0.114, 8.476, 16.59], [9.252, 5.818, 6.168], [8.962, 2.128, 6.653], [4.299, 8.646, 12.288], [0.135, 4.282, 11.646], [9.746, 4.379, 5.524], [3.961, 7.389, 8.881], [6.796, 8.162, 7.429], [7.65, 5.815, 6.573], [4.055, 0.388, 8.008], [0.745, 3.134, 7.43], [3.105, 10.044, 10.394], [5.159, 6.662, 23.445], [10.4, 1.769, 19.477], [5.424, 0.33, 19.337], [7.23, 4.278, 17.005], [5.158, 2.778, 24.918], [7.091, 8.262, 20.748], [3.408, 4.074, 24.548], [1.522, 0.451, 19.635], [1.659, 2.778, 24.921], [6.91, 9.325, 24.546], [10.409, 0.295, 23.16], [6.908, 2.824, 22.964], [4.986, 8.988, 18.274], [5.161, 8.03, 24.916], [5.158, 10.47, 24.97], [5.323, 7.308, 16.666], [3.407, 2.823, 22.963], [3.28, 5.63, 20.474], [3.409, 9.324, 24.546], [8.7, 9.43, 20.996], [6.906, 4.074, 24.548], [0.028, 3.239, 20.844], [3.485, 10.422, 19.808], [7.019, 1.651, 19.325], [3.409, 0.296, 23.156], [7.304, 2.359, 16.433], [8.657, 6.66, 23.446], [10.412, 8.075, 22.96], [7.179, 9.67, 19.015], [8.584, 1.675, 21.309], [10.409, 9.322, 24.547], [1.646, 1.638, 21.35], [3.41, 5.547, 23.159], [10.445, 9.701, 19.218], [5.23, 1.62, 21.178], [1.658, 6.66, 23.444], [1.612, 9.413, 21.05], [3.078, 7.468, 19.139], [4.822, 6.904, 21.211], [8.659, 8.029, 24.917], [8.658, 10.471, 24.975], [6.954, 3.099, 20.756], [2.949, 2.281, 19.013], [6.517, 10.097, 16.56], [10.41, 2.822, 22.966], [8.78, 0.502, 19.599], [10.458, 8.206, 20.735], [3.45, 2.654, 20.937], [1.857, 6.89, 21.328], [5.16, 1.411, 23.446], [3.41, 8.073, 22.961], [1.658, 5.22, 24.971], [5.158, 5.22, 24.973], [8.806, 5.581, 19.497], [1.658, 1.41, 23.448], [8.66, 2.779, 24.921], [2.014, 4.152, 21.059], [7.115, 4.319, 19.09], [8.655, 5.22, 24.974], [6.907, 5.546, 23.158], [4.771, 4.156, 20.708], [6.912, 8.075, 22.96], [1.658, 8.028, 24.915], [6.911, 0.298, 23.158], [1.66, 10.47, 24.974], [3.504, 8.634, 20.932], [10.408, 4.074, 24.55], [5.445, 9.447, 20.946], [10.472, 4.474, 19.328], [8.584, 6.871, 21.26], [8.661, 1.412, 23.449], [10.406, 5.546, 23.16], [5.899, 1.427, 15.628], [3.064, 4.827, 18.605], [0.242, 3.232, 15.856], [2.493, 10.236, 13.007], [1.564, 0.444, 17.596], [2.777, 3.465, 16.26], [5.854, 7.105, 13.81], [5.187, 4.385, 17.145], [3.76, 3.373, 17.66], [8.81, 5.326, 17.413], [10.257, 7.024, 19.224], [4.155, 5.107, 14.476], [2.886, 9.066, 16.577], [5.241, 2.85, 14.887], [9.092, 0.355, 17.388], [2.868, 6.398, 16.386], [0.677, 5.597, 17.276], [0.488, 2.334, 14.424], [7.593, 7.759, 15.974], [9.276, 1.85, 13.865], [0.14, 10.203, 16.778], [6.653, 8.504, 17.416], [7.034, 5.294, 15.208], [3.594, 7.724, 17.333], [8.674, 4.192, 21.094], [8.446, 7.12, 13.588], [4.894, 1.688, 17.448], [1.547, 3.92, 10.928]]}, "structure_after_r2SCAN": {"cell_angstrom": [10.5, 10.5, 30.0], "elements": "O O O O O O Si O O O O O Si Si O O Si O O Si O O Si Si O O O Si O Si Si O O O O O Si O O O Si O O Si Si Si O Si Si Si Si Si O O Si Si O O O O O Si O O Si O O O O O O O Hf O Hf Hf O Hf Hf Hf O Hf O O O O O O O Hf Hf O Hf Hf O O O O Hf O O O Hf O O O O Hf O O O O O Hf O O O Hf Hf Hf O Hf O O O Hf Hf O O O O O O O O O O Hf Hf O O O Hf O W O O O O O O O W O O Sr O O O O Sr W O O W W O W O O O O", "tags": "1101110100001111010000111111010101100110101000101111100111111001100000012111212122221221212121112122112121121112211121111222212211221222212111221111111111111111111111111111", "positions_angstrom": [[6.519, 3.154, 11.353], [4.392, 0.705, 14.936], [5.738, 10.232, 6.137], [2.81, 5.799, 12.397], [3.982, 3.62, 11.923], [4.718, 1.83, 10.002], [6.43, 6.566, 7.366], [3.742, 5.075, 9.889], [1.25, 0.537, 7.25], [0.655, 1.933, 5.13], [3.642, 8.702, 6.576], [6.142, 5.999, 8.887], [8.332, 0.904, 13.083], [4.796, 6.277, 9.738], [10.062, 1.311, 8.925], [0.507, 0.636, 14.94], [0.728, 7.141, 7.767], [2.226, 1.85, 9.292], [9.621, 7.134, 5.22], [8.644, 1.46, 8.105], [10.139, 5.967, 7.524], [3.02, 0.403, 5.458], [5.023, 2.494, 11.44], [3.507, 1.01, 13.619], [7.025, 8.703, 11.713], [9.222, 3.734, 11.041], [9.617, 8.372, 11.138], [2.937, 4.707, 11.277], [0.461, 9.756, 5.025], [5.68, 7.915, 12.155], [0.999, 1.764, 8.287], [5.394, 6.667, 11.186], [2.16, 6.698, 7.114], [0.87, 7.347, 9.36], [8.215, 1.286, 11.515], [4.944, 6.432, 6.651], [1.363, 0.512, 5.634], [7.824, 2.435, 9.139], [1.693, 8.288, 11.619], [7.773, 0.113, 7.879], [3.536, 0.898, 9.432], [8.379, 9.39, 5.708], [6.983, 1.035, 13.969], [7.14, 9.61, 6.765], [4.124, 10.233, 6.515], [3.674, 7.267, 7.286], [8.88, 9.894, 13.163], [10.28, 2.947, 6.115], [0.469, 7.489, 10.915], [8.54, 8.557, 12.315], [2.892, 9.353, 11.76], [7.976, 2.7, 10.736], [0.01, 6.049, 11.515], [0.056, 8.493, 7.171], [9.87, 8.713, 5.718], [7.36, 7.02, 14.479], [0.379, 3.909, 13.104], [2.37, 2.189, 13.899], [4.655, 1.327, 12.502], [7.364, 7.572, 18.583], [0.309, 8.622, 16.367], [9.252, 5.818, 6.168], [8.962, 2.128, 6.653], [4.345, 8.771, 12.15], [0.111, 4.439, 11.569], [9.746, 4.379, 5.524], [3.961, 7.389, 8.881], [6.796, 8.162, 7.429], [7.65, 5.815, 6.573], [4.055, 0.388, 8.008], [0.745, 3.134, 7.43], [3.092, 10.169, 10.374], [5.319, 6.993, 23.134], [10.544, 2.062, 19.163], [5.588, 0.663, 19.006], [7.359, 4.528, 16.776], [5.318, 3.109, 24.608], [7.251, 8.59, 20.473], [3.569, 4.405, 24.238], [1.689, 0.786, 19.304], [1.819, 3.11, 24.61], [7.07, 9.656, 24.235], [10.569, 0.626, 22.849], [7.069, 3.155, 22.653], [5.112, 9.233, 18.062], [5.321, 8.361, 24.606], [5.319, 10.802, 24.66], [5.453, 7.6, 16.403], [3.567, 3.154, 22.653], [3.408, 5.962, 20.175], [3.569, 9.656, 24.235], [8.893, 9.744, 20.686], [7.067, 4.405, 24.238], [0.192, 3.545, 20.531], [3.663, 10.835, 19.555], [7.205, 1.948, 19.025], [3.569, 0.627, 22.846], [7.439, 2.611, 16.19], [8.817, 6.992, 23.136], [10.572, 8.406, 22.649], [7.326, 9.952, 18.752], [8.753, 1.988, 21.0], [10.569, 9.653, 24.237], [1.789, 1.965, 21.041], [3.57, 5.878, 22.848], [10.636, 9.984, 18.857], [5.41, 1.966, 20.869], [1.818, 6.991, 23.133], [1.778, 9.745, 20.717], [3.181, 7.806, 18.858], [4.972, 7.231, 20.904], [8.819, 8.36, 24.606], [8.818, 10.802, 24.665], [7.131, 3.39, 20.467], [2.974, 2.647, 18.71], [6.597, 10.404, 16.378], [10.57, 3.153, 22.656], [8.939, 0.79, 19.292], [10.645, 8.505, 20.427], [3.601, 2.958, 20.628], [1.983, 7.221, 21.03], [5.32, 1.742, 23.135], [3.57, 8.405, 22.651], [1.819, 5.551, 24.661], [5.318, 5.551, 24.662], [8.955, 5.882, 19.221], [1.819, 1.742, 23.137], [8.82, 3.111, 24.61], [2.174, 4.473, 20.764], [7.255, 4.622, 18.837], [8.815, 5.551, 24.664], [7.068, 5.878, 22.848], [4.88, 4.47, 20.331], [7.072, 8.406, 22.65], [1.818, 8.36, 24.604], [7.071, 0.63, 22.847], [1.82, 10.801, 24.663], [3.682, 8.99, 20.626], [10.568, 4.405, 24.239], [5.611, 9.786, 20.667], [10.619, 4.777, 19.022], [8.744, 7.192, 20.967], [8.821, 1.743, 23.138], [10.567, 5.878, 22.85], [6.0, 1.7, 15.435], [3.148, 5.197, 18.292], [0.32, 3.338, 15.756], [2.57, 10.332, 13.011], [1.731, 0.71, 17.288], [2.906, 3.788, 15.976], [5.938, 7.36, 13.677], [5.313, 4.693, 16.911], [3.851, 3.725, 17.406], [8.921, 5.616, 17.138], [10.398, 7.325, 18.927], [4.252, 5.332, 14.238], [3.046, 9.346, 16.274], [5.361, 3.111, 14.65], [9.199, 0.52, 17.098], [2.998, 6.691, 16.081], [0.768, 5.946, 16.943], [0.545, 2.473, 14.303], [7.719, 8.046, 15.736], [9.339, 1.992, 13.718], [0.285, 10.35, 16.604], [6.774, 8.781, 17.181], [7.156, 5.528, 14.993], [3.718, 8.001, 17.045], [8.843, 4.503, 20.815], [8.516, 7.304, 13.367], [5.016, 2.021, 17.268], [1.49, 4.049, 10.8]]}, "run_times": ["melt and quench of 2 cells with the learned potential PET-MAD, 64 runs (172 atoms): 2,326 to 5,954 s each on 4 vCPUs (AMD EPYC, Intel Xeon).", "r²SCAN relaxation, 128 runs (172 atoms): 147 to 1,812 s each on 16 vCPUs (AMD EPYC, Intel Xeon).", "HSE06 single point, 4 runs (172 atoms): 486 to 867 s each on 16 vCPUs (AMD EPYC, Intel Xeon)."]}